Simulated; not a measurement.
{"formula": "Ca6ZrSe8", "space_group": "Fm-3m", "property": "lattice thermal conductivity", "of": {"temperature_K": 300}, "method": {"name": "the phonons' Boltzmann equation with three-phonon, four-phonon and isotope scattering, and wave-like tunnelling between branches, on forces from r²SCAN+rVV10", "program": "The DFT code, phono3py 4.13 and FourPhonon 1.3, with our own scripts for the force constants", "known_error": "In our test of r²SCAN near 300 K on 44 crystals that are bonded in three dimensions, it lay typically 13% above single crystals' measured values and 50% above polycrystals', and one in ten was off by a factor of 2."}, "notes": ["The crystal is taken as perfectly ordered, and any mixing of its elements on one kind of site, as in a solid solution, would usually lower the conductivity, and greatly if their masses differ widely.", "The conductivity is a mean over directions, for the perfect lattice as it is at 0 K, whether or not that survives to this temperature.", "The force constants were fitted to the forces in 42 randomly displaced supercells, with Born charges found by perturbation theory with r²SCAN.", "The strongest bonds set the cubic forces' share, which says little of a loosely held atom.", "The carriers' medians are weighted by the heat that each mode carries, and that of the free path needn't be the product of the other two. These medians follow whichever modes still carry the heat, so more scattering can raise them.", "Branches are counted from the lowest at each wavevector.", "The phonons' mesh has 729 wavevectors, and a listed mode's share of the heat is that of all its equivalent wavevectors together. The modes nearest Γ also stand for the longer waves that the mesh misses, so their shares, and those of the lowest frequencies, depend on the mesh.", "Tunnelling between branches is in the conductivity, and is left out of the shares of the heat and of the medians.", "An element's sites are numbered in the order in which the structure lists them.", "Wavevectors q are in the reciprocal axes of the conventional cell.", "The remaining notes are on the crystal's structure and ground state.", "The gap in r²SCAN+rVV10 is typically 20 to 30% too narrow, by our tests."], "structure": {"cell": {"a": 11.72}, "sites": [["Ca", "24d", 0, 0.25, 0.25], ["Zr", "4a", 0, 0, 0], ["Se", "8c", 0.25, 0.25, 0.25], ["Se", "24e", 0.2331, 0, 0]], "relaxed_in": "r²SCAN+rVV10", "starting_structure": "a calculated one, made by putting other elements into a structure from the Materials Project or the Crystallography Open Database and relaxing it with the learned potential PET-OMat"}, "values": {"conductivity_W_per_m_K": 4.7, "isotopically_pure_conductivity_W_per_m_K": 4.9, "conductivity_in_100_nm_grains_W_per_m_K": 3.3, "frequency_below_which_heat_is_carried_in_100_nm_grains_cm-1": {"50%": 79, "90%": 170}, "percent_of_heat_by_the_lowest_three_branches_in_100_nm_grains": 45, "lattice_thermal_diffusivity_mm2_per_s": 3.2, "isochoric_heat_capacity_MJ_per_m3_K": 1.47, "heat_carriers": {"median_free_path_nm": 24, "median_speed_km_per_s": 2.2, "median_lifetime_ps": 11, "percent_of_heat_capacity_that_carries_half_the_heat": 2.3}, "frequency_below_which_heat_is_carried_cm-1": {"50%": 56, "90%": 145}, "percent_of_heat_by_frequency_cm-1": {"0 to 20": 10, "20 to 40": 21, "40 to 60": 22, "60 to 80": 11, "80 to 100": 8, "100 to 120": 10, "120 to 140": 6, "140 to 160": 4, "160 to 180": 2, "180 to 200": 3, "over 200": 2}, "percent_of_heat_by_branch": {"1": 24, "2": 16, "3": 20, "4": 3, "5": 3, "6": 2, "7 to 45": 33}, "modes_that_carry_the_most_heat": [{"branch": 3, "at": "q = (1/9, 1/9, 1/9)", "equivalent_wavevectors": 8, "frequency_cm-1": 25, "speed_km_per_s": 4.4, "lifetime_ps": 82, "percent_of_heat": 7.6}, {"branch": 2, "at": "q = (2/9, 0, 0)", "equivalent_wavevectors": 6, "frequency_cm-1": 16, "speed_km_per_s": 2.5, "lifetime_ps": 190, "percent_of_heat": 3.8}, {"branch": 1, "at": "q = (2/9, 0, 0)", "equivalent_wavevectors": 6, "frequency_cm-1": 16, "speed_km_per_s": 2.5, "lifetime_ps": 190, "percent_of_heat": 3.8}, {"branch": 1, "at": "q = (2/9, 2/9, 0)", "equivalent_wavevectors": 12, "frequency_cm-1": 23, "speed_km_per_s": 2.5, "lifetime_ps": 95, "percent_of_heat": 3.2}, {"branch": 1, "at": "q = (4/9, 2/9, 0)", "equivalent_wavevectors": 24, "frequency_cm-1": 35, "speed_km_per_s": 2.3, "lifetime_ps": 44, "percent_of_heat": 2.1}, {"branch": 3, "at": "q = (2/9, 2/9, 0)", "equivalent_wavevectors": 12, "frequency_cm-1": 41, "speed_km_per_s": 4.2, "lifetime_ps": 19, "percent_of_heat": 1.9}, {"branch": 2, "at": "q = (1/3, 1/9, 1/9)", "equivalent_wavevectors": 24, "frequency_cm-1": 29, "speed_km_per_s": 2.9, "lifetime_ps": 23, "percent_of_heat": 1.9}, {"branch": 1, "at": "q = (1/3, 1/9, 1/9)", "equivalent_wavevectors": 24, "frequency_cm-1": 28, "speed_km_per_s": 2.6, "lifetime_ps": 27, "percent_of_heat": 1.8}], "heat_capacity_weighted_anharmonic_linewidth_percent_of_frequency": 1.1, "cubic_forces_at_classical_thermal_displacements_percent_of_harmonic": 18, "four_phonon_percent_of_heat_carrying_phonons_scattering": 7, "tunnelling_percent_of_conductivity": 7}, "ground_state": {"method": "r²SCAN+rVV10", "program": "dft", "energy_above_hull_meV_per_atom": 12, "magnetic_order": "none"}, "notes_on_the_results": {"notes": ["The conductivity would be 9% higher without four-phonon scattering, and 1% lower in the relaxation-time approximation.", "Our own correction for the longest sound waves, which phono3py's mesh samples poorly, gives 9% of the conductivity.", "The grains' walls are taken to scatter every phonon. The conductivity in grains includes 0.32 W/(m K) of tunnelling, which was calculated again with the walls' scattering added to the modes' widths.", "Tunnelling isn't calculated again for the mean values without four-phonon scattering and with one isotope of each element, but is held at 0.32 W/(m K).", "By the fitted force constants, the lowest optical mode at Γ is 78 cm⁻¹, with 65% of its kinetic energy on Se (65% on Se2) and 35% on Ca; and the lowest mode of the waves that double the cell, at X, is 55 cm⁻¹, moving the atoms mostly across the wavevector, with 65% of its kinetic energy on Se (44% on Se2 and 21% on Se1) and 35% on Ca. A mode can be low because its atoms are heavy, so these shares needn't show which atom is held most loosely.", "A separate calculation of its harmonic spectrum, by frozen waves, found no imaginary mode at its own wavevectors."]}, "run_times": {"this_property": ["Drawing of randomly displaced supercells: 1 s on 4 vCPUs (AMD EPYC).", "r²SCAN+rVV10 single point, 46 runs: from 9 s (45 atoms, 4 k-points) to 77 s (75 atoms, 12 k-points) on 16 vCPUs, summing to 17 min.", "r²SCAN DFPT permittivity and Born charges with their ground state (15 atoms, 4×4×4 k-mesh, further k-points of its own for the field's response): 17 s on 16 vCPUs (AMD EPYC).", "phono3py and FourPhonon, phonon Boltzmann transport with three-phonon scattering and randomly sampled four-phonon processes, after a fit of force constants to given forces (15 atoms, 729 three-phonon q-points): 1.9 min on 16 vCPUs (AMD EPYC).", "Together these used 5.2 vCPU-hours."]}}